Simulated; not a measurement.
{"formula": "K3Tl3VBr8", "space_group": "R-3m", "property": "effective masses", "method": {"name": "r²SCAN+U+rVV10 without spin–orbit coupling or phonons, as the bare bands' conductivity masses, averaged over each edge's carriers at 300 K", "program": "The DFT code and BoltzTraP2 26.3.1"}, "notes": ["A carrier's mass is the harmonic mean over directions.", "The distance to the next band is the least at one k-point, among the states within 0.1 eV of the edge.", "A density-of-states mass is that of one band with both spins which would hold as many carriers.", "Spin–orbit coupling on its heavy atoms can change the masses markedly.", "The moments are held in their order, which a real crystal may have lost at 300 K. Another order, even of nearly the same energy, can halve or double a heavy mass.", "These masses can depend strongly on the U, and with the same U two codes differed by a quarter in one of our tests. Real carriers in such a crystal may hop as small polarons, which are left out.", "Coordinates of k are in the reciprocal axes of the conventional cell.", "The remaining notes are on the crystal's structure and ground state.", "In our tests on five chlorides and bromides, the gap in r²SCAN with a U was up to 1.5 eV too narrow.", "With spin–orbit coupling a gap in r²SCAN+U+rVV10 is usually too narrow, so it needn't be nearer the real one than the gap without.", "r²SCAN+U+rVV10 can choose the wrong magnetic order, or give one to a crystal that really has none."], "caution": "Some of these results are doubtful; see the notes after them.", "structure": {"cell": {"a": 9.116, "c": 22.756}, "sites": [["K", "9d", 0.5, 0, 0.5], ["Tl", "9e", 0.5, 0, 0], ["V", "3b", 0, 0, 0.5], ["Br", "6c", 0, 0, 0.2473], ["Br", "18h", 0.14, 0.86, 0.5684]], "relaxed_in": "r²SCAN+U+rVV10 (U = 1 eV on V)", "starting_structure": "a calculated one from the Alexandria database"}, "values": {"electron_mass_mₑ": 2.7, "electron_masses_by_direction_mₑ": {"in the ab plane": 2.5, "along c": 3.1}, "electron_density_of_states_mass_mₑ": 2.8, "effective_density_of_conduction_states_at_300_K_per_cm3": 1.2e+20, "conduction_bottom_at": "zone-boundary point k = (0, 0.5, 1)", "distance_to_the_next_conduction_band_of_its_spin_eV": 0.25, "distance_to_the_conduction_bottom_of_the_other_spin_eV": 0.18, "hole_mass_mₑ": 4.3, "hole_masses_by_direction_mₑ": {"in the ab plane": 6.0, "along c": 2.7}, "hole_density_of_states_mass_mₑ": 7.4, "effective_density_of_valence_states_at_300_K_per_cm3": 5.1e+20, "valence_top_at": "zone-boundary point k = (0.5, 0, 0.5)", "distance_to_the_next_valence_band_of_its_spin_eV": 0.0, "distance_to_the_valence_top_of_the_other_spin_eV": 0.94}, "ground_state": {"method": "r²SCAN+U+rVV10", "program": "dft", "energy_above_hull_meV_per_atom": 45, "magnetic_order": "ferromagnetic", "kind_of_order_is_decided_in_this_method": false}, "notes_on_the_results": {"notes": ["HSE06 puts the conduction bottom at zone-boundary point k = (0, 0, 1.5), so the electrons' masses may differ from these.", "The remaining notes are on the crystal's structure and ground state.", "The magnetic order is undecided, since the lowest states are too close to rank with confidence. The spins lie 9.1 Å or more apart and hardly couple, so they would be paramagnetic at all but the lowest temperatures.", "The gap depends on the order: in r²SCAN+U+rVV10 and on the same k-points, another state, with opposed spins and no net moment, has a gap that is 0.16 eV wider."], "on_the_method": {"known_error": "We have no test on magnets or on bands as narrow as its holes', whose masses depend strongly on the functional and the U, and whose real carriers often hop as small polarons."}}, "run_times": {"this_property": ["r²SCAN+U+rVV10 single point with band energies, 5 runs (15 atoms, 4×4×4 k-mesh, spin-polarised): from 20 s (bands at 17 k-points) to 1.9 min (bands at 320 k-points) on 16 vCPUs (Intel Xeon), summing to 4.9 min.", "BoltzTraP2, band interpolation and Boltzmann transport (15 atoms, 9 bands, 350 irreducible k-points): 2 s on 4 vCPUs (AMD EPYC).", "Together these used 79 vCPU-minutes."]}}